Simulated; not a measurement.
{"formula": "Ba2Ag(PO4)2", "space_group": "C2/m", "property": "lattice thermal conductivity", "of": {"temperature_K": 300}, "method": {"name": "the phonons' Boltzmann equation with three-phonon, four-phonon and isotope scattering but none by spins, and wave-like tunnelling between branches, on forces from r²SCAN", "program": "The DFT code, phono3py 4.13 and FourPhonon 1.3, with our own scripts for the force constants", "known_error": "In our test of r²SCAN near 300 K on 44 crystals that are bonded in three dimensions, it lay typically 13% above single crystals' measured values and 50% above polycrystals', and one in ten was off by a factor of 2. None of those was a metal or a magnet, or held hydrogen."}, "notes": ["The crystal is taken as perfectly ordered, and any mixing of its elements on one kind of site, as in a solid solution, would usually lower the conductivity, and greatly if their masses differ widely.", "The conductivity is a mean over directions, for the perfect lattice as it is at 0 K, whether or not that survives to this temperature.", "The force constants were fitted to the forces in 54 randomly displaced supercells, with Born charges found by perturbation theory with PBEsol+U, on the crystal as relaxed in that, with a U of 5 eV on Ag.", "The strongest bonds set the cubic forces' share, which says little of a loosely held atom.", "The carriers' medians are weighted by the heat that each mode carries, and that of the free path needn't be the product of the other two. These medians follow whichever modes still carry the heat, so more scattering can raise them.", "Branches are counted from the lowest at each wavevector.", "The phonons' mesh has 630 wavevectors, and a listed mode's share of the heat is that of all its equivalent wavevectors together. The modes nearest Γ also stand for the longer waves that the mesh misses, so their shares, and those of the lowest frequencies, depend on the mesh.", "Tunnelling between branches is in the conductivity, and is left out of the shares of the heat and of the medians.", "An element's sites are numbered in the order in which the structure lists them.", "The heat capacity and the diffusivity too are the vibrations' alone.", "Wavevectors q are in the reciprocal axes of the conventional cell.", "The remaining notes are on the crystal's structure and ground state.", "r²SCAN can choose the wrong magnetic order, or give one to a crystal that really has none."], "caution": "The crystal's structure or ground state is in some doubt; see the notes after the results.", "values": {"conductivity_W_per_m_K": 3.0, "conductivity_by_axis_W_per_m_K": {"a": 3.2, "b": 3.2, "c": 2.5}, "isotopically_pure_conductivity_W_per_m_K": 3.0, "conductivity_in_100_nm_grains_W_per_m_K": 2.1, "conductivity_by_axis_within_one_100_nm_grain_W_per_m_K": {"a": 2.0, "b": 2.4, "c": 1.9}, "frequency_below_which_heat_is_carried_in_100_nm_grains_cm-1": {"50%": 54, "90%": 163}, "percent_of_heat_by_the_lowest_three_branches_in_100_nm_grains": 72, "lattice_thermal_diffusivity_mm2_per_s": 1.7, "isochoric_heat_capacity_MJ_per_m3_K": 1.77, "heat_carriers": {"median_free_path_nm": 27, "median_speed_km_per_s": 2.3, "median_lifetime_ps": 10, "percent_of_heat_capacity_that_carries_half_the_heat": 1.1}, "frequency_below_which_heat_is_carried_cm-1": {"50%": 44, "90%": 118}, "percent_of_heat_by_frequency_cm-1": {"0 to 25": 19, "25 to 50": 39, "50 to 75": 22, "75 to 100": 8, "100 to 125": 4, "125 to 150": 2, "150 to 175": 1, "175 to 200": 1, "200 to 225": 1, "225 to 250": 1, "over 250": 4}, "percent_of_heat_by_branch": {"1": 31, "2": 27, "3": 22, "4": 4, "5": 1, "6": 2, "7 to 39": 13}, "modes_that_carry_the_most_heat": [{"branch": 1, "at": "q = (1/5, 0, 0)", "equivalent_wavevectors": 2, "frequency_cm-1": 13, "speed_km_per_s": 2.3, "lifetime_ps": 180, "percent_of_heat": 3.0}, {"branch": 3, "at": "q = (1/5, 0, 0)", "equivalent_wavevectors": 2, "frequency_cm-1": 27, "speed_km_per_s": 4.8, "lifetime_ps": 40, "percent_of_heat": 2.9}, {"branch": 3, "at": "q = (0, 1/9, 0)", "equivalent_wavevectors": 2, "frequency_cm-1": 36, "speed_km_per_s": 4.8, "lifetime_ps": 23, "percent_of_heat": 2.3}, {"branch": 2, "at": "q = (1/5, 1/9, 0)", "equivalent_wavevectors": 4, "frequency_cm-1": 23, "speed_km_per_s": 2.5, "lifetime_ps": 51, "percent_of_heat": 2.3}, {"branch": 2, "at": "q = (0, 0, 1/7)", "equivalent_wavevectors": 2, "frequency_cm-1": 16, "speed_km_per_s": 2.5, "lifetime_ps": 80, "percent_of_heat": 2.2}, {"branch": 1, "at": "q = (1/5, 1/9, 0)", "equivalent_wavevectors": 4, "frequency_cm-1": 18, "speed_km_per_s": 2.0, "lifetime_ps": 66, "percent_of_heat": 1.8}, {"branch": 3, "at": "q = (0, 1/9, 1/7)", "equivalent_wavevectors": 4, "frequency_cm-1": 43, "speed_km_per_s": 4.1, "lifetime_ps": 13, "percent_of_heat": 1.5}, {"branch": 3, "at": "q = (0, 0, 1/7)", "equivalent_wavevectors": 2, "frequency_cm-1": 34, "speed_km_per_s": 4.6, "lifetime_ps": 16, "percent_of_heat": 1.4}], "heat_capacity_weighted_anharmonic_linewidth_percent_of_frequency": 2.4, "cubic_forces_at_classical_thermal_displacements_percent_of_harmonic": 15, "four_phonon_percent_of_heat_carrying_phonons_scattering": 10, "tunnelling_percent_of_conductivity": 5}, "structure": {"cell": {"a": 12.289, "b": 5.302, "c": 6.878, "beta": 104.54}, "sites": [["Ag", "2a", 0, 0, 0], ["Ba", "4i", 0.3281, 0, 0.2878], ["P", "4i", 0.3589, 0, 0.7936], ["O", "4i", 0.242, 0, 0.6457], ["O", "4i", 0.4514, 0, 0.6829], ["O", "8j", 0.1348, 0.2649, 0.067]], "relaxed_in": "r²SCAN", "starting_structure": "a calculated one, made by putting other elements into a structure from the Materials Project or the Crystallography Open Database and relaxing it with the learned potential PET-OMat"}, "ground_state": {"method": "r²SCAN", "program": "dft", "energy_above_hull_meV_per_atom": 0, "magnetic_order": "antiferromagnetic"}, "notes_on_the_results": {"notes": ["The forces are those of the antiferromagnetic state that was calculated, at 0 K. Its spins then have less symmetry than the crystal, so the fit averages the force constants over their domains, and misses the harmonic forces by 0.8%. Heat that the spins carry is left out, and so is their scattering of phonons. That scattering would lower the lattice's part, above all where the spins are disordered. In our test at 300 K, MnF₂, MnO and MnTe, and NiO and Fe₂O₃ with a U, came out at 0.7 to 1.4 times their measured conductivities, but Cr₂O₃ at 3.4 times.", "The conductivity would be 12% higher without four-phonon scattering, and unchanged in the relaxation-time approximation.", "Our own correction for the longest sound waves, which phono3py's mesh samples poorly, gives 13% of the conductivity.", "The grains' walls are taken to scatter every phonon. The conductivity in grains includes 0.16 W/(m K) of tunnelling, which was calculated again with the walls' scattering added to the modes' widths. The values by axis within one grain include tunnelling.", "Tunnelling isn't calculated again for the mean values without four-phonon scattering and with one isotope of each element, but is held at 0.16 W/(m K).", "By the fitted force constants, the lowest optical mode at Γ is 70 cm⁻¹, moving the atoms mostly along b, with 73% of its kinetic energy on Ba and 20% on O (12% on O2); and the lowest mode of the waves that double the cell, at q = (0, 0, 1/2), is 39 cm⁻¹, moving the atoms mostly along b, with 49% of its kinetic energy on Ba, 22% on Ag and 20% on O (14% on O3). Under 40 cm⁻¹ the fit can be off by tens of cm⁻¹, and can hide a weak instability. A mode can be low because its atoms are heavy, so these shares needn't show which atom is held most loosely.", "A separate calculation of its harmonic spectrum, by frozen waves, found no imaginary mode at its own wavevectors.", "The remaining notes are on the crystal's structure and ground state.", "Without a U, the gap in r²SCAN of a compound with moments on an open d shell can be several times too narrow."]}, "run_times": {"this_property": ["Drawing of randomly displaced supercells: 2 s on 4 vCPUs (AMD EPYC).", "r²SCAN single point, 58 runs (spin-polarised): from 21 s (78 atoms, 4 k-points) to 2.0 min (130 atoms, 12 k-points) on 16 vCPUs, summing to 48 min.", "PBEsol+U single point, 4 runs (26 atoms, spin-polarised): from 9 s (24 k-points) to 23 s (128 k-points) on 16 vCPUs (AMD EPYC), summing to 64 s.", "PBEsol+U search for the lowest filling of the orbitals (26 atoms, 8 k-points, spin-polarised, light settings): 30 s on 4 vCPUs (AMD EPYC).", "PBEsol+U relaxation (26 atoms, 60 k-points, spin-polarised, 5 steps): 27 s on 16 vCPUs (AMD EPYC).", "PBEsol+U single point with band energies, 3 runs (26 atoms, 108 k-points, spin-polarised): from 26 s (bands at 15 k-points) to 82 s (bands at 179 k-points) on 16 vCPUs (AMD EPYC), summing to 2.3 min.", "PBEsol+U DFPT permittivity and Born charges with their ground state (26 atoms, 75 k-points, further k-points of its own for the field's response, spin-polarised): 3.6 min on 16 vCPUs (AMD EPYC).", "phono3py and FourPhonon, phonon Boltzmann transport with three-phonon scattering and randomly sampled four-phonon processes, after a fit of force constants to given forces (13 atoms, 630 three-phonon q-points): 6.4 min on 16 vCPUs (AMD EPYC).", "Together these used 17 vCPU-hours."]}}